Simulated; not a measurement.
{"formula": "Ti3NbCo", "space_group": "C2/m", "property": "Bader charges", "method": {"name": "r²SCAN, with Bader's analysis of the density", "program": "our DFT code", "known_error": "In our tests on over 100 crystals, our DFT code's and VASP's mean charges of an element differed by 0.01 e in the median, and by about 0.3 e at most, in perchlorates, where our DFT code's match a calculation with all the electrons."}, "notes": ["Sites are numbered by element in the order of the structure's list, and are given only where an element's atoms differ by 0.05 e or more.", "A Bader charge is not an oxidation state: in a salt it's usually smaller, and in an alloy it also counts how the atoms share the space.", "Our own script averages the atoms' charges, and gives any maximum of the density on a bond between two like atoms of a non-metal or metalloid to those atoms.", "Electrons between the atoms, as in an electride, count as an atom's unless the density has a maximum there.", "The remaining notes are on the crystal's structure and ground state.", "r²SCAN puts the magnetic metals Cr, Fe and Co too low in energy beside many of their compounds, so one that has been made can seem unstable, most of all where that element is among its competing phases.", "r²SCAN can give a metal moments that are too large, or that the real one lacks, and can choose the wrong order."], "structure": {"cell": {"a": 15.87, "b": 3.021, "c": 6.758, "beta": 103.17}, "sites": [["Ti", "4i", 0.0018, 0, 0.2209], ["Ti", "4i", 0.1878, 0, 0.878], ["Ti", "4i", 0.2002, 0, 0.327], ["Nb", "4i", 0.3995, 0, 0.4521], ["Co", "4i", 0.4017, 0, 0.9433]], "relaxed_in": "r²SCAN", "starting_structure": "a calculated one from the Alexandria database"}, "values": {"mean_charges_e": {"Ti": 0.83, "Nb": -0.93, "Co": -1.55}, "charges_of_unlike_sites_e": {"Ti1": 1.07, "Ti2": 0.58, "Ti3": 0.84}, "mean_basin_volumes_Å3": {"Ti": 12.5, "Nb": 22.9, "Co": 18.5}}, "ground_state": {"method": "r²SCAN", "program": "our DFT code", "energy_above_hull_meV_per_atom": 65, "magnetic_order": "ferromagnetic"}, "run_times": {"this_property": ["Our DFT code, r²SCAN single point with Bader charges (10 atoms, 720 k-points, spin-polarised): 69 s on 16 vCPUs (AMD EPYC)."]}}